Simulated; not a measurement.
{"formula": "C13H9BrF3N", "space_group": "P2_1/m", "property": "orbital make-up of the electronic states", "method": {"name": "r²SCAN+rVV10, with Löwdin's projections of the states", "program": "our DFT code", "known_error": "In our tests on 61 crystals, our DFT code and VASP agreed within 0.05 eV on a centre and 1 point on a share nine times in ten, but another choice of orbitals often changes a share by 10 to 60% of itself, and typically moves a centre by 0.1 eV, or by 0.3 for an early metal's d and 0.7 for a metal's p."}, "notes": ["Our DFT code projects the states on free atoms' orbitals, made orthogonal by Löwdin's method, and our own script averages over energy, so counts and shares are approximate.", "A shell's centre is the mean energy of the middle 80% of its filled states, over all its element's atoms, and its marks are the means around their 10% and 90% points. Its count includes its share of the bonds, so a formally empty shell has one too.", "What a shell has below the lowest energy that is counted, as in the 2s bands of N, O and F, is left out, so its count can be short.", "Energies are from the valence-band top, and states are counted down to −12 eV. A shell may have gaps between its marks, so its centre is a mean and needn't be a level. Weight in a distant band can pull a mark far out, and the centre too.", "The shares of the highest filled and the lowest empty state are means over any states that are degenerate with them. Those within 0.3 eV can differ, since a flatter band nearby can outweigh that state.", "The rest of the states lies in shells that aren't named, such as most elements' outer s, or in no orbital, as between the atoms.", "These states are calculated without spin–orbit coupling, which would split Br 4p.", "The remaining notes are on the crystal's structure and ground state.", "In a crystal of molecules, the gap in r²SCAN+rVV10 was typically 35 to 45% narrower than by G₀W₀ in our tests."], "values": {"filled_shells": {"C 2p": {"electrons_per_atom": 2.7, "centre_eV": -4.81, "lower_mark_eV": -9.4, "upper_mark_eV": -1.2}, "H 1s": {"electrons_per_atom": 0.7, "centre_eV": -5.1, "lower_mark_eV": -9.5, "upper_mark_eV": -2.1}, "N 2p": {"electrons_per_atom": 3.5, "centre_eV": -3.22, "lower_mark_eV": -8.5, "upper_mark_eV": -0.4}, "Br 4p": {"electrons_per_atom": 5.0, "centre_eV": -2.11, "lower_mark_eV": -5.2, "upper_mark_eV": -0.7}, "F 2p": {"electrons_per_atom": 5.1, "centre_eV": -6.01, "lower_mark_eV": -9.5, "upper_mark_eV": -4.2}}, "shares_within_0.3_eV_of_the_valence_band_top_percent": {"C 2p": 61, "Br 4p": 21, "N 2p": 11, "H 1s": 5, "the rest": 1}, "shares_within_0.3_eV_of_the_conduction_band_bottom_percent": {"C 2p": 76, "N 2p": 12, "H 1s": 5, "Br 4p": 2, "F 2p": 1, "the rest": 4}, "shares_of_the_highest_filled_state_percent": {"C 2p": 56, "Br 4p": 25, "N 2p": 14, "H 1s": 3, "the rest": 1}, "shares_of_the_lowest_empty_state_percent": {"C 2p": 79, "N 2p": 8, "H 1s": 6, "Br 4p": 1, "F 2p": 1, "the rest": 4}}, "structure": {"cell": {"a": 7.651, "b": 6.857, "c": 10.684, "beta": 104.66}, "sites": [["C", "2e", 0.018, 0.25, 0.305], ["C", "2e", 0.0709, 0.25, 0.1873], ["C", "2e", 0.0962, 0.25, 0.5256], ["C", "2e", 0.0975, 0.25, 0.7522], ["C", "2e", 0.2219, 0.25, 0.6584], ["C", "2e", 0.6243, 0.25, 0.9386], ["C", "2e", 0.7025, 0.25, 0.179], ["C", "2e", 0.7593, 0.25, 0.067], ["C", "2e", 0.7808, 0.25, 0.4199], ["C", "2e", 0.8294, 0.25, 0.3001], ["C", "2e", 0.8992, 0.25, 0.6692], ["C", "2e", 0.9136, 0.25, 0.5327], ["C", "2e", 0.9448, 0.25, 0.0704], ["H", "2e", 0.2141, 0.25, 0.1928], ["H", "2e", 0.56, 0.25, 0.1753], ["H", "2e", 0.9868, 0.25, -0.0192], ["H", "4f", 0.1238, 0.1223, 0.8149], ["H", "4f", 0.1769, 0.6227, 0.3125], ["H", "4f", 0.3111, 0.123, 0.6706], ["N", "2e", 0.1492, 0.25, 0.418], ["Br", "2e", 0.5353, 0.25, 0.4242], ["F", "2e", 0.4529, 0.25, 0.9488], ["F", "4f", 0.357, 0.5922, 0.1332]], "relaxed_in": "r²SCAN+rVV10", "starting_structure": "a measured one from the Crystallography Open Database"}, "ground_state": {"method": "r²SCAN+rVV10", "program": "our DFT code", "energy_above_hull_meV_per_atom": 244, "magnetic_order": "none"}, "notes_on_the_results": {"notes": ["The remaining notes are on the crystal's structure and ground state.", "Its volume ends 7% smaller than in the measured structure from which it began. The calculation leaves out thermal and zero-point expansion."]}, "run_times": {"this_property": ["Our DFT code, r²SCAN+rVV10 single point with density of states (54 atoms, 48 k-points, 384-point k-mesh for the density of states): 89 s on 16 vCPUs (AMD EPYC)."]}}